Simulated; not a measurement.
{"formula": "GaAsO3", "space_group": "Cm", "property": "electronic permittivity and Born charges", "method": {"name": "HSE06 perturbation theory, with the ions held, on the structure from r²SCAN", "program": "dft", "known_error": "In our tests of HSE06 on 19 crystals without moments, the electronic permittivity was typically 2% from the measured one, and at worst 35% too low."}, "notes": ["The indices and the reflectance, at normal incidence, hold well below the gap and above the vibrations, and the polarisability is by Clausius and Mossotti's relation. A single permittivity is a mean over directions, and the single index and the reflectance follow from the mean electronic permittivity. The principal indices are listed lowest first, and the birefringence is their spread.", "Tensors have x along a and y in the plane of a and b, and a Born tensor is that of the atom at its site's listed position, with a row for each direction of the field. An element's sites are numbered in the structure's order.", "The structure's stability wasn't tested in HSE06.", "The remaining notes are on the crystal's structure and ground state.", "The gap in r²SCAN is typically 20 to 30% too narrow, by our tests."], "caution": "The crystal's structure or ground state is in some doubt; see the notes after the results.", "structure": {"cell": {"a": 5.861, "b": 5.495, "c": 3.886, "beta": 94.33}, "sites": [["Ga", "2a", 0, 0, 0], ["As", "2a", 0.3795, 0, 0.6306], ["O", "2a", 0.0774, 0, 0.4819], ["O", "4b", 0.3059, 0.2284, 0.9389]], "relaxed_in": "r²SCAN", "starting_structure": "a calculated one from the Alexandria database"}, "values": {"electronic_permittivity": 3.67, "refractive_index": 1.91, "principal_refractive_indices": [1.878, 1.932, 1.934], "birefringence": 0.057, "reflectance_below_the_gap": 0.099, "electronic_polarisability_Å3_per_formula_unit": 7.01, "electronic_permittivity_tensor": [[3.58, 0, 0.09], [0, 3.73, 0], [0.09, 0, 3.69]], "born_charges_e": [{"site": "Ga", "mean": 3.45, "tensor": [[3.4, 0, 0.06], [0, 3.53, 0], [0.08, 0, 3.41]]}, {"site": "As", "mean": 2.73, "tensor": [[2.52, 0, 0.19], [0, 2.87, 0], [0.16, 0, 2.8]]}, {"site": "O1", "mean": -2.06, "tensor": [[-2.31, 0, -0.18], [0, -1.32, 0], [-0.71, 0, -2.54]]}, {"site": "O2", "mean": -2.06, "tensor": [[-1.81, -0.54, -0.03], [-0.13, -2.53, -0.72], [0.24, -0.48, -1.84]]}]}, "ground_state": {"method": "r²SCAN", "program": "dft", "energy_above_hull_meV_per_atom": 86, "magnetic_order": "none"}, "notes_on_the_results": {"notes": ["The remaining notes are on the crystal's structure and ground state.", "In a separate calculation of its elastic constants at 0 K, a strain lowered the structure's energy, so it came out mechanically unstable. These values are for it undistorted.", "The crystal's relaxation moved far from the starting structure."]}, "run_times": {"this_property": ["HSE06 single point (5 atoms, 48 k-points): 6 s on 16 vCPUs (Intel Xeon).", "HSE06 DFPT permittivity and Born charges with their ground state (5 atoms, 48 k-points, further k-points of its own for the field's response): 31 s on 16 vCPUs (Intel Xeon).", "Together these used 9.9 vCPU-minutes."]}}